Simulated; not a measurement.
{"material": "amorphous SiO₂/largely crystalline HfO₂ with an oxide layer of 50% Al and 50% Sc", "family": "dipole layers between amorphous silica and largely crystalline hafnia", "design": {"dopant": "Sc", "codopant": "Al", "share": 50}, "added_cations_1e14_per_cm2": {"Al": 3.63, "Sc": 3.63}, "method": "Learned potentials made this structure. NEP89 quenched the two films, and PET-MAD relaxed them, and then, with every mass set to 25 u, melted the middle of the stack at 5000 K, held it at 3200 K for 4.5 ps, cooled it to 1400 K in 9 ps and then to 100 K, and relaxed it. r²SCAN at 500 eV (PAW, Γ point, dipole correction) then relaxed it for up to 12 steps, towards 0.12 eV/Å. Atoms tagged 0 stayed where the potentials put them, and those tagged 2 moved as one body. The undoped stacks' and crystalline oxides' values were calculated beforehand in the DFT code, with the same PAW files. A threshold shift is the vacuum step of a blank, which is the same stack with a layer of HfO₂, less this stack's.", "check_against_measurements": "This method missed its check: for six elements, differences between mean shifts were 0.32 V off, where 0.25 was allowed and predicting no change gives 0.44. That supports a large change's direction, and not its size. The other quantities are unchecked. Measured with Al alone, in other stacks: +40 mV for each 10¹⁴/cm² (Suarez-Segovia et al., IEEE Electron Device Letters), and +0.12 V for 0.56 nm of its oxide (Zheng et al., IEEE Transactions on Electron Devices, 2022). Measured with Sc alone, in other stacks: −0.05 V for a whole film of its oxide, with fixed charge taken out (Adachi et al., ECS Transactions 11(4), 157, 2007).", "limits": "There is no silicon channel, gate metal or fixed charge, and the layer was put at the interface by hand. The potentials have no explicit long-range electrostatics. PET-MAD's energies favour large dipoles more than r²SCAN's do, so it probably exaggerates differences between layers. The slab's free faces can set its gap. The melt's height is fixed by an assumed volume for each oxide, which the added thickness mostly repeats.", "note": "This is one small glass. Its step scatters from glass to glass by 0.6 to 1.2 V, depending on the layer, so only the mean of many is a prediction. A state's shares are as the DFT code divides it among the atoms, and another division would give other shares.", "zero_of_the_shifts": "The blank only adds HfO₂ to HfO₂, which should shift nothing, yet its vacuum step lies 0.26 ± 0.05 V from that of the stack with no layer, for an unknown cause. So the zero of these shifts is unsure by about that much, and those from the blank were mostly more negative than the measured ones. This layer's mean shift is negative from the blank and positive from the stack with no layer, so the calculation doesn't show which way it moves a threshold.", "threshold_shift_of_all_cells_V": {"mean": -0.108, "standard_error": 0.071, "cells": 127, "mean_from_the_stack_with_no_layer": 0.156}, "r2SCAN": {"vacuum_step_hafnia_less_silica_eV": -1.892, "slab_gap_eV": 4.083, "highest_filled_state_shares": {"Si": 0.01, "O": 0.93, "Hf": 0.0, "Sc": 0.04, "Al": 0.02}, "lowest_empty_state_shares": {"Si": 0.0, "O": 0.39, "Hf": 0.6, "Sc": 0.01, "Al": 0.0}, "threshold_shift_V": 0.349, "largest_force_left_eV_per_angstrom": 0.39, "dopants": {"Al": {"effective_coordination_number": 3.93, "oxygen_bond_angstrom": 1.78, "share_of_its_oxygens_on_Si": 0.2, "share_of_its_oxygens_on_Hf": 0.67}, "Sc": {"effective_coordination_number": 3.94, "oxygen_bond_angstrom": 2.005, "share_of_its_oxygens_on_Si": 0.27, "share_of_its_oxygens_on_Hf": 0.53}}, "Si_O_Si_bridges": 44, "oxygens_on_one_Si": 8, "O_O_bonds": 0}, "structure_from_the_learned_potentials": {"cell_angstrom": [10.5, 10.5, 29.0], "elements": "Si O Si Si Si O O O O Si O O Si O O O O O Si O O Si O O Si Si O Si O Si O O O O Si O O Si O Si O O O Si Si O Si Si Si O Si O O O Si O O O O O O O O Si O O O O O Si O O Hf O Hf O O O O O O Hf O O O Hf Hf O Hf O O Hf Hf Hf O O Hf O Hf O O Hf Hf Hf O Hf O O O Hf O O Hf Hf Hf O O O O O O Hf O O Hf O O O O O O O O O O Hf O O Hf Hf O O O O O O Sc Al O Al O O Sc O O O O O Al Al O Sc Sc O", "tags": "00001001110001000001110011011001110110111000011011000011100110111100100022121212221221212222211121112112212222112212212112211122222111111211111111111111111111111111", "positions_angstrom": [[8.664, 9.329, 6.423], [10.185, 8.838, 6.362], [7.684, 6.596, 6.276], [7.259, 2.282, 8.702], [7.827, 8.815, 11.853], [2.057, 10.131, 6.344], [5.978, 1.662, 7.908], [2.586, 5.734, 11.448], [5.102, 5.209, 10.612], [2.736, 2.352, 9.31], [9.453, 3.037, 5.429], [3.985, 9.291, 7.819], [4.941, 5.082, 6.449], [10.221, 10.093, 10.129], [10.035, 4.465, 7.678], [1.264, 8.725, 8.408], [8.048, 9.364, 7.943], [1.68, 3.224, 8.475], [7.469, 8.053, 8.742], [3.762, 9.205, 12.602], [3.676, 7.344, 9.83], [1.248, 9.986, 14.026], [6.226, 5.941, 5.933], [8.746, 0.332, 5.813], [5.223, 4.285, 9.328], [4.026, 6.313, 11.047], [8.416, 2.32, 7.587], [9.186, 0.701, 10.775], [4.126, 3.128, 9.46], [5.539, 1.998, 6.362], [4.389, 0.881, 6.092], [0.84, 7.697, 10.722], [2.382, 9.893, 10.51], [8.046, 1.446, 9.87], [3.386, 0.126, 7.133], [2.077, 2.091, 10.755], [0.475, 5.087, 10.069], [2.026, 5.938, 6.297], [8.165, 10.44, 11.828], [4.993, 8.28, 13.116], [6.728, 3.677, 9.3], [6.88, 1.986, 5.44], [7.811, 8.13, 5.675], [4.512, 8.522, 9.12], [0.859, 4.606, 8.592], [10.115, 1.763, 11.571], [1.174, 1.85, 12.073], [1.22, 8.806, 6.786], [1.02, 6.13, 11.194], [4.505, 1.076, 11.801], [9.922, 4.499, 6.049], [8.8, 5.603, 5.654], [1.813, 5.718, 7.897], [5.887, 7.891, 8.602], [3.809, 10.216, 11.314], [1.419, 2.914, 13.247], [6.406, 8.934, 12.665], [4.932, 5.23, 8.053], [3.539, 5.602, 5.831], [4.791, 6.882, 12.34], [7.75, 4.598, 16.252], [0.9, 5.006, 5.533], [4.898, 9.608, 10.248], [1.057, 9.114, 9.967], [7.794, 8.213, 10.33], [8.873, 8.053, 12.727], [4.967, 3.49, 6.138], [1.839, 7.519, 6.044], [1.598, 0.419, 12.758], [8.409, 1.913, 6.016], [7.998, 6.759, 7.89], [3.024, 1.074, 8.377], [6.162, 5.186, 22.045], [7.274, 3.436, 21.755], [4.622, 10.319, 19.399], [9.995, 10.433, 21.557], [0.726, 5.15, 19.962], [7.605, 1.687, 23.569], [4.695, 8.018, 14.669], [4.796, 1.683, 23.521], [9.994, 3.429, 21.553], [3.498, 10.433, 23.144], [0.254, 5.944, 12.567], [2.026, 10.432, 21.752], [7.276, 10.438, 21.755], [1.889, 8.72, 18.168], [0.911, 1.683, 22.034], [2.844, 3.117, 18.64], [0.912, 8.683, 22.036], [2.354, 8.684, 23.566], [2.353, 1.686, 23.56], [8.75, 3.433, 23.142], [0.912, 5.182, 22.035], [9.853, 3.526, 19.496], [8.299, 0.387, 18.452], [0.82, 6.935, 17.994], [6.163, 8.687, 22.043], [8.224, 9.278, 16.359], [9.879, 6.812, 19.419], [10.054, 6.918, 15.113], [4.746, 10.436, 21.561], [4.758, 6.986, 19.451], [9.438, 0.35, 16.385], [8.75, 10.435, 23.144], [7.607, 5.184, 23.571], [9.704, 5.407, 16.182], [10.048, 1.684, 23.513], [4.797, 5.185, 23.519], [2.025, 6.933, 21.753], [6.16, 1.686, 22.044], [1.572, 4.85, 15.951], [0.251, 9.898, 17.709], [3.499, 6.932, 23.145], [3.496, 3.433, 23.144], [9.879, 10.301, 19.508], [9.993, 6.932, 21.553], [4.796, 8.683, 23.516], [3.44, 8.548, 19.497], [2.353, 5.183, 23.565], [3.523, 5.512, 18.998], [5.784, 1.472, 19.821], [8.752, 6.934, 23.144], [7.606, 8.69, 23.57], [0.279, 1.665, 19.816], [7.194, 5.034, 18.247], [5.431, 0.558, 14.584], [4.745, 6.934, 21.56], [10.048, 5.181, 23.51], [4.745, 3.433, 21.561], [2.025, 3.435, 21.748], [10.048, 8.678, 23.512], [8.6, 6.664, 17.666], [0.718, 8.694, 19.945], [5.988, 8.796, 19.774], [5.821, 5.142, 19.905], [1.229, 3.054, 15.209], [8.064, 3.096, 18.745], [7.274, 6.937, 21.76], [6.776, 1.758, 17.988], [7.424, 8.499, 17.936], [1.152, 8.409, 13.634], [8.706, 8.523, 19.475], [6.088, 6.893, 17.936], [8.594, 5.262, 19.762], [2.979, 2.016, 16.002], [5.631, 3.504, 17.955], [4.137, 0.316, 15.859], [8.016, 3.177, 15.095], [10.394, 4.348, 17.787], [2.22, 1.79, 17.634], [9.757, 3.667, 15.013], [2.913, 0.229, 18.198], [1.81, 5.097, 18.026], [7.962, 1.777, 16.229], [2.446, 9.834, 15.152], [7.148, 2.703, 13.692], [0.588, 1.873, 16.847], [5.585, 0.007, 17.588], [10.225, 7.327, 13.458], [4.398, 3.917, 19.234], [3.006, 7.746, 16.883], [6.206, 1.174, 12.959], [2.786, 7.776, 15.001], [10.413, 0.113, 14.688]]}, "structure_after_r2SCAN": {"cell_angstrom": [10.5, 10.5, 29.0], "elements": "Si O Si Si Si O O O O Si O O Si O O O O O Si O O Si O O Si Si O Si O Si O O O O Si O O Si O Si O O O Si Si O Si Si Si O Si O O O Si O O O O O O O O Si O O O O O Si O O Hf O Hf O O O O O O Hf O O O Hf Hf O Hf O O Hf Hf Hf O O Hf O Hf O O Hf Hf Hf O Hf O O O Hf O O Hf Hf Hf O O O O O O Hf O O Hf O O O O O O O O O O Hf O O Hf Hf O O O O O O Sc Al O Al O O Sc O O O O O Al Al O Sc Sc O", "tags": "00001001110001000001110011011001110110111000011011000011100110111100100022121212221221212222211121112112212222112212212112211122222111111211111111111111111111111111", "positions_angstrom": [[8.664, 9.329, 6.423], [10.185, 8.838, 6.362], [7.684, 6.596, 6.276], [7.259, 2.282, 8.702], [7.708, 8.834, 11.87], [2.057, 10.131, 6.344], [5.978, 1.662, 7.908], [2.562, 6.024, 11.691], [4.945, 5.118, 10.632], [2.701, 2.327, 9.326], [9.453, 3.037, 5.429], [3.985, 9.291, 7.819], [4.941, 5.082, 6.449], [10.172, 10.171, 9.974], [10.035, 4.465, 7.678], [1.264, 8.725, 8.408], [8.048, 9.364, 7.943], [1.68, 3.224, 8.475], [7.469, 8.053, 8.742], [3.575, 8.934, 12.48], [3.682, 7.334, 9.826], [0.879, 9.972, 13.917], [6.226, 5.941, 5.933], [8.746, 0.332, 5.813], [5.178, 4.253, 9.322], [4.035, 6.346, 11.078], [8.416, 2.32, 7.587], [9.126, 0.7, 10.716], [4.111, 3.069, 9.464], [5.539, 1.998, 6.362], [4.389, 0.881, 6.092], [0.7, 7.764, 10.73], [2.292, 9.898, 10.46], [7.912, 1.346, 9.854], [3.386, 0.126, 7.133], [2.013, 2.086, 10.78], [0.601, 5.122, 10.094], [2.026, 5.938, 6.297], [8.338, 10.34, 11.863], [4.948, 8.26, 13.079], [6.703, 3.673, 9.306], [6.88, 1.986, 5.44], [7.811, 8.13, 5.675], [4.512, 8.522, 9.12], [0.859, 4.606, 8.592], [9.978, 1.919, 11.374], [0.985, 1.784, 12.002], [1.22, 8.806, 6.786], [0.986, 6.228, 11.226], [4.182, 0.93, 12.002], [9.922, 4.499, 6.049], [8.8, 5.603, 5.654], [1.813, 5.718, 7.897], [5.887, 7.891, 8.602], [3.664, 10.098, 11.307], [1.259, 2.583, 13.372], [6.243, 9.201, 12.66], [4.932, 5.23, 8.053], [3.539, 5.602, 5.831], [5.044, 6.903, 12.23], [7.452, 4.174, 16.354], [0.9, 5.006, 5.533], [4.831, 9.625, 10.263], [0.962, 9.148, 9.926], [7.731, 8.239, 10.344], [8.432, 7.836, 12.849], [4.967, 3.49, 6.138], [1.839, 7.519, 6.044], [1.012, 0.205, 12.498], [8.409, 1.913, 6.016], [7.998, 6.759, 7.89], [3.024, 1.074, 8.377], [5.788, 4.669, 22.14], [6.9, 2.919, 21.85], [4.308, 9.816, 19.508], [9.622, 9.917, 21.652], [0.427, 4.65, 20.063], [7.231, 1.17, 23.664], [4.538, 8.008, 14.604], [4.422, 1.166, 23.616], [9.62, 2.912, 21.648], [3.124, 9.916, 23.239], [0.119, 5.966, 12.527], [1.652, 9.916, 21.847], [6.902, 9.921, 21.85], [1.574, 8.281, 18.181], [0.537, 1.166, 22.129], [2.494, 2.738, 18.778], [0.538, 8.166, 22.131], [1.98, 8.167, 23.661], [1.979, 1.169, 23.655], [8.376, 2.916, 23.237], [0.538, 4.665, 22.13], [9.523, 3.014, 19.566], [8.006, -0.077, 18.514], [0.649, 6.491, 18.045], [5.789, 8.171, 22.138], [8.04, 8.873, 16.41], [9.592, 6.282, 19.448], [9.63, 6.463, 15.065], [4.372, 9.919, 21.656], [4.513, 6.501, 19.54], [9.144, 0.018, 16.537], [8.376, 9.919, 23.238], [7.233, 4.668, 23.666], [9.434, 4.958, 16.194], [9.674, 1.167, 23.608], [4.423, 4.668, 23.614], [1.651, 6.416, 21.848], [5.786, 1.17, 22.139], [1.102, 4.303, 16.106], [-0.027, 9.495, 17.795], [3.125, 6.416, 23.24], [3.122, 2.916, 23.239], [9.565, 9.787, 19.612], [9.619, 6.415, 21.648], [4.422, 8.166, 23.611], [3.158, 8.001, 19.417], [1.979, 4.666, 23.66], [3.293, 5.136, 18.756], [5.469, 0.964, 19.902], [8.378, 6.417, 23.239], [7.232, 8.173, 23.665], [-0.016, 1.159, 19.951], [6.934, 4.582, 18.314], [5.064, 0.507, 14.983], [4.371, 6.417, 21.655], [9.674, 4.665, 23.605], [4.371, 2.917, 21.656], [1.651, 2.918, 21.843], [9.674, 8.162, 23.607], [8.336, 6.247, 17.715], [0.384, 8.203, 20.028], [5.658, 8.278, 19.926], [5.444, 4.611, 19.951], [0.847, 2.488, 15.319], [7.729, 2.599, 18.85], [6.9, 6.42, 21.855], [6.426, 1.272, 18.065], [7.165, 8.068, 17.959], [0.606, 8.379, 13.79], [8.401, 8.035, 19.518], [5.847, 6.438, 18.036], [8.245, 4.8, 19.877], [2.459, 1.518, 16.257], [5.323, 3.009, 17.947], [3.71, -0.131, 16.044], [7.679, 2.78, 15.225], [9.92, 4.128, 17.979], [1.77, 1.36, 17.91], [9.417, 3.19, 15.097], [2.574, -0.151, 18.453], [1.47, 4.59, 18.122], [7.621, 1.349, 16.314], [2.313, 9.866, 14.658], [6.835, 2.456, 13.79], [0.094, 1.59, 17.248], [5.289, -0.541, 17.712], [9.841, 7.132, 13.51], [4.082, 3.525, 19.131], [2.609, 8.071, 16.541], [5.758, 0.983, 13.272], [2.545, 7.848, 14.636], [10.327, 0.282, 14.861]]}, "run_times": ["melt and quench of 2 cells with the learned potential PET-MAD, 64 runs (164 atoms): 2,060 to 5,225 s each on 4 vCPUs (AMD EPYC, Intel Xeon).", "r²SCAN relaxation, 128 runs (164 atoms): 98 to 963 s each on 16 vCPUs (AMD EPYC, Intel Xeon).", "HSE06 single point, 4 runs (164 atoms): 377 to 1,376 s each on 16 vCPUs (AMD EPYC, Intel Xeon)."]}